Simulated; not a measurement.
{"formula": "CaRh4Ga6", "space_group": "P-6m2", "property": "relaxed structure and formation energy", "method": {"name": "r²SCAN", "program": "dft", "known_error": "On alloys and other crystals with few anions or none in our tests, it missed measured formation enthalpies by 0.05 eV per atom and volumes by 1.5% on average. Its competing phases and elements may have used any of our builds. Put on one zero, their energies agreed within 0.13 meV per atom in nine of ten, but about one magnetic run in fifty ended in another state."}, "notes": ["A learned potential took the relaxation's first steps, and DFT finished it. No distortion of lower symmetry was looked for, except any that an order of spins or orbitals brings, so the crystal may be unstable against one.", "The hull is built from a list of measured and predicted phases of these elements, in the same method. Most of those were relaxed by a learned potential and then loosely by DFT, which in a few left the potential's cell as it was.", "In our tests the cohesive energies of 22 transition metals missed by 0.4 eV per atom on average, and a compound carries its elements' errors in proportion.", "The states at the Fermi level are averaged over about 0.1 eV.", "A label such as Rh1 counts that element's sites, in the structure's order.", "The formation energy is relative to fcc Ca, fcc Rh and α-Ga.", "Our list of phases has no other structure of this formula, so none was compared."], "structure": {"cell": {"a": 7.414, "c": 3.754}, "sites": [["Ca", "1a", 0, 0, 0], ["Rh", "1c", "1/3", "2/3", 0], ["Rh", "3k", 0.7966, 0.2034, 0.5], ["Ga", "3j", 0.5323, 0.4677, 0], ["Ga", "3k", 0.1925, 0.8075, 0.5]], "relaxed_in": "r²SCAN", "before_relaxation": {"source": "a calculated one from the Alexandria database", "space_group": "P-6m2", "cell": {"a": 7.495, "c": 3.782}, "sites": [["Ca", "1a", 0, 0, 0], ["Rh", "1c", "1/3", "2/3", 0], ["Rh", "3k", 0.7971, 0.2029, 0.5], ["Ga", "3j", 0.532, 0.468, 0], ["Ga", "3k", 0.1919, 0.8081, 0.5]]}}, "values": {"formation_energy_eV_per_atom": -0.614, "energy_above_hull_meV_per_atom": 89, "cohesive_energy_eV_per_atom": 4.33, "band_gap_eV": 0.0, "states_at_fermi_level_per_eV_per_atom": 0.33, "unenhanced_sommerfeld_coefficient_mJ_per_K2_per_mol_of_atoms": 0.77, "density_g_per_cm3": 8.08, "volume_Å3_per_atom": 16.25, "magnetic_order": "none", "dimensions_of_bonding": 3, "is_polar": false, "nearest_neighbours_Å": {"Rh–Ga": 2.53, "Ca–Ga": 3.1}, "neighbours": {"Ca": "6 Ga at 3.10 Å and 6 Rh at 3.22 Å", "Rh1": "9 Ga (3 at 2.56 and 6 at 2.61 Å) [tricapped trigonal prism]", "Rh2": "6 Ga (4 at 2.53 and 2 at 2.54 Å), 2 Rh at 2.89 Å and 2 Ca at 3.22 Å", "Ga1": "5 Rh (4 at 2.53 and 1 at 2.56 Å) and 6 Ga (4 at 2.95 and 2 at 2.99 Å)", "Ga2": "4 Rh (2 at 2.54 and 2 at 2.61 Å), 6 Ga (4 at 2.95 and 2 at 3.13 Å) and 2 Ca at 3.10 Å"}, "shortest_distances_of_other_pairs_Å": {"Ca–Ca": 3.75}, "lowest_mixture_of_other_formulas": [{"formula": "RhGa", "space_group": "Pm-3m", "share_of_atoms": 0.409, "formation_energy_eV_per_atom": -0.727, "structure_is_from": "the Materials Project"}, {"formula": "Ca2Rh3Ga9", "space_group": "C2/c", "share_of_atoms": 0.318, "formation_energy_eV_per_atom": -0.653, "structure_is_from": "Alexandria"}, {"formula": "CaRh2Ga3", "space_group": "P6/mmm", "share_of_atoms": 0.273, "formation_energy_eV_per_atom": -0.723, "structure_is_by_analogy": true}], "energy_above_that_mixture_meV_per_atom": 89}, "notes_on_the_results": {"notes": ["No lower state came from starting with parallel spins."]}, "run_times": {"relaxation_and_ground_state": ["The learned potential PET-MAD, first guess at the structure, which DFT may not use (11 atoms): 15 s on 4 vCPUs (Intel Xeon).", "r²SCAN single point, 5 runs (11 atoms): from 23 s (250 k-points, light settings) to 41 s (250 k-points, spin-polarised, light settings) on 4 vCPUs (Intel Xeon), summing to 2.8 min.", "r²SCAN relaxation (11 atoms, 250 k-points, 4 steps): 42 s on 4 vCPUs (Intel Xeon).", "r²SCAN relaxation (11 atoms, 637 k-points, 5 steps): 26 s on 16 vCPUs (Intel Xeon).", "r²SCAN single point with band energies (11 atoms, 297 k-points, bands at 132 k-points): 40 s on 16 vCPUs (Intel Xeon).", "Together these used 32 vCPU-minutes."]}}